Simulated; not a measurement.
{"formula": "Ti5Si3C", "space_group": "P6_3/mcm", "property": "surface energy and work function", "of": {"face": "(1 0 -1 1)", "termination": "half a plane of Ti2C, with TiSi at 0.65 Å beneath it as cut"}, "method": {"name": "r²SCAN on a slab", "program": "dft", "known_error": "In our r²SCAN tests, work functions were 0.2 eV too low on average and up to 0.7 (37 faces of 16 crystals), and five elements' mean surface energies within 21% of measurement; compounds' are untested."}, "notes": ["The surface stress is rough: in our test on one face of a metal, it went from 0.8 to 1.9 N/m with the mesh and the thickness.", "The cut leaves half of one plane on each side, and a face that ends in a whole plane can have very different values.", "The cut breaks 29.3 Ti–Ti (2.58 to 3.21 Å), 27.6 Ti–Si (2.60 to 2.89 Å) and 4.9 Ti–C (2.15 Å) bonds per nm², for the two new faces together.", "The slab is bare and stoichiometric. A learned potential (PET-OMat) chose its cut and starting positions, from which r²SCAN relaxed it. A reconstruction may have been missed, and no other thickness was tried."], "structure": {"cell": {"a": 7.448, "c": 5.16}, "sites": [["Ti", "4d", "1/3", "2/3", 0], ["Ti", "6g", 0.2312, 0, 0.25], ["Si", "6g", 0.5932, 0, 0.25], ["C", "2b", 0, 0, 0]], "relaxed_in": "r²SCAN", "starting_structure": "a calculated one from the Materials Project", "slab": {"atoms": 108, "thickness_A": 12.1, "surface_cell": {"a": 9.06, "b": 13.89, "gamma": 77.8}}}, "values": {"surface_energy_J_per_m2": 2.29, "work_function_eV": 3.67, "tensile_surface_stress_averaged_over_directions_N_per_m": 1.5, "outer_atoms_move_out_from_slab_middle_A": {"Ti": -0.19, "C": 0.08}}, "ground_state": {"method": "r²SCAN", "program": "dft", "energy_above_hull_meV_per_atom": 0, "magnetic_order": "none"}, "run_times": {"this_property": ["The learned potential PET-OMat, first guess at the structure, which DFT may not use (18 atoms): 7 s on 4 vCPUs (AMD EPYC).", "The learned potential PET-OMat, screening and relaxations of candidate slabs, 4 runs (at most 112 atoms): from 47 s (1 face) to 4.4 min (12 faces) on 16 vCPUs, summing to 7.4 min.", "r²SCAN relaxation in a fixed cell (36 atoms, 35 k-points, cell with vacuum, 4 steps): 17 s on 16 vCPUs (Intel Xeon Platinum 8488C).", "r²SCAN single point, 4 runs: from 2.1 min (36 atoms, 88 k-points, cell with vacuum) to 10 min (36 atoms, 408 k-points) on 4 vCPUs (Intel Xeon), summing to 16 min.", "r²SCAN relaxation in a fixed cell, 3 runs (cell with vacuum): from 23 s (36 atoms, 25 k-points, 5 steps) to 2.0 min (108 atoms, 12 k-points, 6 steps) on 16 vCPUs, summing to 3.6 min.", "r²SCAN single point, 2 runs: 11 s (18 atoms, 832 k-points) and 21 s (36 atoms, 64 k-points, cell with vacuum) on 16 vCPUs (Intel Xeon).", "r²SCAN single point, 2 runs (cell with vacuum): 5 s (72 atoms, 40 k-points) and 8 s (108 atoms, 24 k-points) on one H100 GPU.", "Together these used 4.3 vCPU-hours and 12 s of an H100.", "These runs were for 4 cuts of its faces together."]}}